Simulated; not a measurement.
{"formula": "RbTl2TcBr8", "space_group": "P2/m", "property": "Bader charges", "method": {"name": "r²SCAN+rVV10, with Bader's analysis of the density", "program": "our DFT code", "known_error": "In our tests on over 100 crystals, our DFT code's and VASP's mean charges of an element differed by 0.01 e in the median, and by about 0.3 e at most, in perchlorates, where our DFT code's match a calculation with all the electrons."}, "notes": ["Sites are numbered by element in the order of the structure's list, and are given only where an element's atoms differ by 0.05 e or more.", "A Bader charge is not an oxidation state: in a salt it's usually smaller, and in an alloy it also counts how the atoms share the space.", "Our own script averages the atoms' charges, and gives any maximum of the density on a bond between two like atoms of a non-metal or metalloid to those atoms.", "The values leave out spin–orbit coupling.", "The remaining notes are on the crystal's structure and ground state.", "Without a U, the gap in r²SCAN+rVV10 of a compound with moments on an open d shell can be several times too narrow.", "r²SCAN+rVV10 can choose the wrong magnetic order, or give one to a crystal that really has none."], "caution": "The crystal's structure or ground state is in some doubt; see the notes after the results.", "structure": {"cell": {"a": 6.219, "b": 9.536, "c": 7.29, "beta": 113.97}, "sites": [["Rb", "1a", 0, 0, 0], ["Tl", "2k", 0, 0.2434, 0.5], ["Tc", "1b", 0, 0.5, 0], ["Br", "2m", 0.3155, 0, 0.6957], ["Br", "2n", 0.2312, 0.5, 0.7901], ["Br", "4o", 0.2653, 0.3129, 0.2226]], "relaxed_in": "r²SCAN+rVV10", "starting_structure": "a calculated one from the Alexandria database"}, "values": {"mean_charges_e": {"Rb": 0.86, "Tl": 0.76, "Tc": 1.4, "Br": -0.47}, "charges_of_unlike_sites_e": {"Br1": -0.57, "Br2": -0.4, "Br3": -0.46}, "mean_basin_volumes_Å3": {"Rb": 29.5, "Tl": 28.7, "Tc": 13.8, "Br": 36.5}}, "ground_state": {"method": "r²SCAN+rVV10", "program": "our DFT code", "energy_above_hull_meV_per_atom": 103, "magnetic_order": "antiferromagnetic", "kind_of_order_is_decided_in_this_method": false}, "notes_on_the_results": {"notes": ["The remaining notes are on the crystal's structure and ground state.", "The crystal's strongest bonds, judged by their lengths, formed layers before its relaxation, and now form a three-dimensional network.", "The magnetic order is undecided, since the lowest states are too close to rank with confidence."]}, "run_times": {"this_property": ["Our DFT code, r²SCAN+rVV10 single point with Bader charges (24 atoms, 128 k-points, spin-polarised): 2.4 min on 16 vCPUs (Intel Xeon)."]}}